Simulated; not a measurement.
{"formula": "Rb2ThO3", "space_group": "C2/m", "property": "relaxed structure and formation energy", "method": {"name": "r²SCAN", "program": "our DFT code", "known_error": "On oxides and halides in our tests, it missed measured formation enthalpies by 0.07 eV per atom and volumes by 1% on average. Its competing phases and elements may have used any of our builds. Put on one zero, their energies agreed within 0.13 meV per atom in nine of ten, but about one magnetic run in fifty ended in another state."}, "notes": ["A learned potential took the relaxation's first steps, and DFT finished it. No distortion of lower symmetry was looked for, except any that an order of spins or orbitals brings, so the crystal may be unstable against one.", "The values with spin–orbit coupling rest on a further run, with no atom moved. All the others leave it out. In our tests on ThN and ThTe, the coupling raised the formation energy by 0.01 eV per atom in our DFT code, but by 0.06 and 0.03 in VASP.", "The hull is built from a list of measured and predicted phases of these elements, in the same method. Most of those were relaxed by a learned potential and then loosely by DFT, which in a few left the potential's cell as it was.", "In our tests the cohesive energies of Th to Cm missed by up to 1 eV per atom.", "A label such as Rb1 counts that element's sites, in the structure's order.", "The formation energy is relative to bcc Rb, fcc Th and O₂ molecules.", "Our list of phases has no other structure of this formula, so none was compared.", "Thorium has no stable isotope, so this crystal is radioactive.", "The gap in r²SCAN is typically 20 to 30% too narrow, by our tests.", "With spin–orbit coupling a gap in r²SCAN is usually too narrow, so it needn't be nearer the real one than the gap without."], "structure": {"cell": {"a": 6.529, "b": 11.261, "c": 6.974, "beta": 108.59}, "sites": [["Rb", "2a", 0, 0, 0], ["Rb", "2d", 0, 0.5, 0.5], ["Rb", "4g", 0, 0.3444, 0], ["Th", "4h", 0, 0.1672, 0.5], ["O", "4i", 0.1706, 0, 0.6866], ["O", "8j", 0.2368, 0.1977, 0.3104]], "relaxed_in": "r²SCAN", "before_relaxation": {"source": "a calculated one from the Alexandria database", "space_group": "C2/m", "cell": {"a": 6.569, "b": 11.336, "c": 7.053, "beta": 108.57}, "sites": [["Rb", "2a", 0, 0, 0], ["Rb", "2d", 0, 0.5, 0.5], ["Rb", "4g", 0, 0.3425, 0], ["Th", "4h", 0, 0.1671, 0.5], ["O", "4i", 0.1686, 0, 0.6858], ["O", "8j", 0.2366, 0.1983, 0.3122]]}}, "values": {"formation_energy_eV_per_atom": -2.747, "energy_above_hull_meV_per_atom": 0, "cohesive_energy_eV_per_atom": 5.41, "band_gap_eV": 3.97, "gap_is_direct": false, "least_direct_gap_eV": 4.01, "density_g_per_cm3": 6.16, "volume_Å3_per_atom": 20.25, "magnetic_order": "none", "formation_energy_with_spin_orbit_eV_per_atom": -2.748, "band_gap_with_spin_orbit_eV": 3.83, "least_direct_gap_with_spin_orbit_eV": 3.87, "dimensions_of_bonding": 3, "is_polar": false, "nearest_neighbours_Å": {"Th–O": 2.36, "Rb–O": 2.75}, "neighbours": {"Rb1": "6 O (2 at 2.75 and 4 at 3.15 Å, the nearest two 180° apart)", "Rb2": "6 O (2 at 2.85 and 4 at 2.86 Å) [RbO₆ octahedron, angles 77 to 103°]", "Rb3": "6 O (2 at 2.77, 2 at 3.08 and 2 at 3.20 Å)", "Th": "6 O at 2.36 Å [ThO₆ octahedron, angles 74 to 100°]", "O1": "2 Th at 2.36 Å (106° apart) and 4 Rb (1 at 2.75, 1 at 2.85 and 2 at 3.08 Å)", "O2": "2 Th at 2.36 Å (106° apart) and 4 Rb at 2.77 to 3.20 Å"}, "shortest_distances_of_other_pairs_Å": {"Rb–Rb": 3.5, "Rb–Th": 3.75, "Th–Th": 3.76}, "lowest_mixture_of_other_formulas": [{"formula": "Rb4ThO4", "space_group": "C2/m", "share_of_atoms": 0.75, "formation_energy_eV_per_atom": -2.169, "structure_is_from": "Alexandria"}, {"formula": "ThO2", "space_group": "Fm-3m", "share_of_atoms": 0.25, "formation_energy_eV_per_atom": -4.194, "structure_is_from": "the Materials Project"}], "energy_above_that_mixture_meV_per_atom": -72}, "measured": ["Measured on Rb2ThO3 (rhombohedral): density 6.2 g/cm³ (experimental density)."], "notes_on_the_results": {"notes": ["Through its 6 O, Th shares edges with 3 Th. That count leaves out Rb.", "The relaxed crystal is itself among the listed phases, one built by analogy with a form of Rb₂CeO₃.", "No moments survive from a start with parallel spins.", "The band gap is indirect, from the zone-boundary point k = (0.5, 0.5, −0.5) to Γ. The least direct gap lies at Γ. Here k is in the reciprocal axes of the conventional cell."]}, "run_times": {"relaxation_and_ground_state": ["The learned potential PET-MAD, first guess at the structure, which DFT may not use (12 atoms): 11 s on 4 vCPUs (Intel Xeon).", "Our DFT code, r²SCAN single point, 3 runs (12 atoms): from 10 s (3×3×3 k-mesh) to 37 s (180 k-points) on 4 vCPUs (Intel Xeon), summing to 65 s.", "Our DFT code, r²SCAN relaxation (12 atoms, 36 k-points, 6 steps): 19 s on 4 vCPUs (Intel Xeon).", "Our DFT code, r²SCAN single point with band energies (12 atoms, 36 k-points, bands at 97 k-points): 7 s on 16 vCPUs (Intel Xeon).", "Our DFT code, r²SCAN single point with band energies (12 atoms, 36 k-points, bands at 44 k-points): 27 s on 4 vCPUs (Intel Xeon).", "Our DFT code, r²SCAN+SOC single point with band energies, 2 runs (12 atoms, 3×3×3 k-mesh): 12 s (with a search for the band edges over many further k-points) and 14 s (bands at 11 k-points) on 16 vCPUs (Intel Xeon).", "Together these used 17 vCPU-minutes."]}}